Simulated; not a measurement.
{"formula": "Mg2Ta2O7", "space_group": "P-1", "property": "lattice thermal conductivity", "of": {"temperature_K": 600}, "method": {"name": "the phonons' Boltzmann equation with three-phonon, four-phonon and isotope scattering, and wave-like tunnelling between branches, on forces from r²SCAN", "program": "The DFT code, phono3py 4.13 and FourPhonon 1.3, with our own scripts for the force constants", "known_error": "In our test of r²SCAN near 300 K on 7 crystals with such strongly damped phonons, it was typically a factor of 1.4 from the measured value, and mostly too low."}, "notes": ["The crystal is taken as perfectly ordered, and any mixing of its elements on one kind of site, as in a solid solution, would usually lower the conductivity, and greatly if their masses differ widely.", "The conductivity is a mean over directions, for the perfect lattice as it is at 0 K, whether or not that survives to this temperature.", "The force constants were fitted to the forces in 142 randomly displaced supercells, with Born charges found by perturbation theory with r²SCAN.", "The strongest bonds set the cubic forces' share, which says little of a loosely held atom.", "The carriers' medians are weighted by the heat that each mode carries, and that of the free path needn't be the product of the other two. These medians follow whichever modes still carry the heat, so more scattering can raise them.", "Branches are counted from the lowest at each wavevector.", "The phonons' mesh has 891 wavevectors, and a listed mode's share of the heat is that of all its equivalent wavevectors together. The modes nearest Γ also stand for the longer waves that the mesh misses, so their shares, and those of the lowest frequencies, depend on the mesh. The four-phonon rates are sampled at random, so the lifetime and share of a mode that is scattered mostly that way can be far off.", "Tunnelling between branches is in the conductivity, and is left out of the shares of the heat and of the medians.", "An element's sites are numbered in the order in which the structure lists them.", "Wavevectors q are in the reciprocal axes of the conventional cell.", "The values leave out spin–orbit coupling.", "The remaining notes are on the crystal's structure and ground state.", "In a wide-gap oxide of Ti, V, Nb, Ta, Mo or W, the gap in r²SCAN is typically 0 to 15% below the measured edge of absorption, by our tests."], "caution": "Some of these results are doubtful; see the notes after them.", "structure": {"cell": {"a": 5.26, "b": 5.095, "c": 5.429, "alpha": 102.3, "beta": 101.92, "gamma": 92.88}, "sites": [["Mg", "2i", 0.034, 0.3414, 0.252], ["Ta", "2i", 0.4194, 0.2073, 0.8087], ["O", "1f", 0.5, 0, 0.5], ["O", "2i", 0.1254, 0.3201, 0.6163], ["O", "2i", 0.2594, 0.9268, 0.9398], ["O", "2i", 0.3279, 0.4743, 0.1276]], "relaxed_in": "r²SCAN", "starting_structure": "a guess, made by putting other elements into another crystal's structure, and relaxing or resizing it with learned potentials"}, "values": {"conductivity_W_per_m_K": 2.3, "conductivity_by_axis_W_per_m_K": {"a": 2.2, "b": 2.4, "c": 2.4}, "principal_conductivities_W_per_m_K": [1.9, 2.3, 2.7], "isotopically_pure_conductivity_W_per_m_K": 2.3, "conductivity_in_100_nm_grains_W_per_m_K": 2.1, "conductivity_by_axis_within_one_100_nm_grain_W_per_m_K": {"a": 2.0, "b": 2.2, "c": 2.1}, "frequency_below_which_heat_is_carried_in_100_nm_grains_cm-1": {"50%": 76, "90%": 434}, "percent_of_heat_by_the_lowest_three_branches_in_100_nm_grains": 59, "lattice_thermal_diffusivity_mm2_per_s": 0.77, "isochoric_heat_capacity_MJ_per_m3_K": 3.01, "heat_carriers": {"median_free_path_nm": 3.4, "median_speed_km_per_s": 2.7, "median_lifetime_ps": 1.6, "percent_of_heat_capacity_that_carries_half_the_heat": 1.8}, "frequency_below_which_heat_is_carried_cm-1": {"50%": 65, "90%": 399}, "percent_of_heat_by_frequency_cm-1": {"0 to 100": 63, "100 to 200": 12, "200 to 300": 9, "300 to 400": 6, "400 to 500": 3, "500 to 600": 2, "600 to 700": 2, "over 700": 3}, "percent_of_heat_by_branch": {"1": 18, "2": 26, "3": 20, "4": 2, "5": 2, "6": 2, "7 to 33": 30}, "modes_that_carry_the_most_heat": [{"branch": 3, "at": "q = (1/9, 0, 0)", "equivalent_wavevectors": 2, "frequency_cm-1": 40, "speed_km_per_s": 5.3, "lifetime_ps": 12, "percent_of_heat": 2.9}, {"branch": 2, "at": "q = (1/9, 0, 0)", "equivalent_wavevectors": 2, "frequency_cm-1": 22, "speed_km_per_s": 4.0, "lifetime_ps": 15, "percent_of_heat": 2.0}, {"branch": 2, "at": "q = (0, 1/11, 0)", "equivalent_wavevectors": 2, "frequency_cm-1": 22, "speed_km_per_s": 3.9, "lifetime_ps": 18, "percent_of_heat": 1.8}, {"branch": 3, "at": "q = (0, 1/11, −1/9)", "equivalent_wavevectors": 2, "frequency_cm-1": 50, "speed_km_per_s": 5.8, "lifetime_ps": 6.4, "percent_of_heat": 1.7}, {"branch": 3, "at": "q = (0, 0, 1/9)", "equivalent_wavevectors": 2, "frequency_cm-1": 42, "speed_km_per_s": 5.5, "lifetime_ps": 6.2, "percent_of_heat": 1.5}, {"branch": 2, "at": "q = (0, 1/11, −1/9)", "equivalent_wavevectors": 2, "frequency_cm-1": 28, "speed_km_per_s": 3.2, "lifetime_ps": 19, "percent_of_heat": 1.4}, {"branch": 3, "at": "q = (0, 1/11, 0)", "equivalent_wavevectors": 2, "frequency_cm-1": 35, "speed_km_per_s": 5.4, "lifetime_ps": 6.6, "percent_of_heat": 1.3}, {"branch": 2, "at": "q = (1/9, 0, −1/9)", "equivalent_wavevectors": 2, "frequency_cm-1": 28, "speed_km_per_s": 3.2, "lifetime_ps": 15, "percent_of_heat": 1.2}], "heat_capacity_weighted_anharmonic_linewidth_percent_of_frequency": 6.9, "cubic_forces_at_classical_thermal_displacements_percent_of_harmonic": 20, "four_phonon_percent_of_heat_carrying_phonons_scattering": 16, "tunnelling_percent_of_conductivity": 31}, "ground_state": {"method": "r²SCAN", "program": "dft", "energy_above_hull_meV_per_atom": 41, "magnetic_order": "none"}, "notes_on_the_results": {"notes": ["The direction of the lowest principal value lies 38° from the normal to b and c.", "The conductivity would be 14% higher without four-phonon scattering, and 1% lower in the relaxation-time approximation.", "Our own correction for the longest sound waves, which phono3py's mesh samples poorly, gives 8% of the conductivity.", "The grains' walls are taken to scatter every phonon. The conductivity in grains includes 0.73 W/(m K) of tunnelling, which was calculated again with the walls' scattering added to the modes' widths. The values by axis within one grain include tunnelling.", "Tunnelling isn't calculated again for the mean values without four-phonon scattering and with one isotope of each element, but is held at 0.73 W/(m K).", "By the fitted force constants, the lowest optical mode at Γ is 108 cm⁻¹, with 59% of its kinetic energy on O (34% on O4 and 23% on O2) and 31% on Mg; and the lowest mode of the waves that double the cell, at q = (1/2, 1/2, 0), is 35 cm⁻¹, with 53% of its kinetic energy on Ta, 29% on O (10% on O2) and 19% on Mg. Under 40 cm⁻¹ the fit can be off by tens of cm⁻¹, and can hide a weak instability. A mode can be low because its atoms are heavy, so these shares needn't show which atom is held most loosely.", "At 600 K its phonons are strongly damped. Heat then also shifts their frequencies, which is left out, and can change the value by a third or more.", "A separate calculation of its harmonic spectrum, by frozen waves, found no imaginary mode at its own wavevectors.", "The remaining notes are on the crystal's structure and ground state.", "The crystal's relaxation began in space group P-1 with 22 atoms in the primitive cell, and ended within 0.03 Å of a smaller cell in that group."]}, "run_times": {"this_property": ["Drawing of randomly displaced supercells: 1 s on 4 vCPUs (Intel Xeon).", "r²SCAN single point, 46 runs: from 8 s (33 atoms, 24 k-points) to 14 s (55 atoms, 12 k-points) on 16 vCPUs, summing to 7.8 min.", "r²SCAN single point, 24 runs: from 10 s (33 atoms, 6 k-points) to 29 s (55 atoms, 6 k-points) on 4 vCPUs (AMD EPYC), summing to 7.3 min.", "r²SCAN single point, 76 runs: from 10 s (33 atoms, 6 k-points) to 26 s (55 atoms, 6 k-points) on 4 vCPUs (AMD EPYC), summing to 22 min.", "r²SCAN DFPT permittivity and Born charges with their ground state (11 atoms, 75 k-points, further k-points of its own for the field's response): 9 s on 16 vCPUs (AMD EPYC).", "phono3py and FourPhonon, phonon Boltzmann transport with three-phonon scattering and randomly sampled four-phonon processes, after a fit of force constants to given forces (11 atoms, 891 three-phonon q-points): 9.4 min on 16 vCPUs (AMD EPYC).", "Together these used 6.6 vCPU-hours."]}}